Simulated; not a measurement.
{"formula": "AgClO4·H2O", "space_group": "Pbca", "property": "effective masses", "method": {"name": "r²SCAN+rVV10 without spin–orbit coupling or phonons, as the bare bands' conductivity masses, averaged over each edge's carriers at 300 K", "program": "The DFT code and BoltzTraP2 26.3.1", "known_error": "We have no test on bands as narrow as its holes', whose masses depend strongly on the functional, and whose real carriers often hop as small polarons, while in our tests the electrons' masses of 12 semiconductors were 8% off HSE06's."}, "notes": ["The layers lie in the ac plane.", "A carrier's mass is the harmonic mean over directions.", "The distance to the next band is the least at one k-point, among the states within 0.1 eV of the edge.", "A density-of-states mass gives the effective density of states at 300 K, and can lie under the conductivity mass where a band isn't parabolic.", "The remaining notes are on the crystal's structure and ground state.", "r²SCAN+rVV10 puts Cu's and Ag's filled d levels too high, so such a compound's gap is typically 0.8 to 1.5 eV too narrow, and can close."], "structure": {"cell": {"a": 7.435, "b": 13.096, "c": 8.24}, "sites": [["Ag", "8c", 0.1173, 0.1589, 0.2407], ["H", "8c", 0.1453, 0.6331, 0.5163], ["H", "8c", 0.1561, 0.5298, 0.4232], ["Cl", "8c", 0.1043, 0.6282, 0.8715], ["O", "8c", 0.0099, 0.1923, 0.5286], ["O", "8c", 0.011, 0.5375, 0.8206], ["O", "8c", 0.1386, 0.6029, 0.4083], ["O", "8c", 0.1583, 0.6875, 0.7291], ["O", "8c", 0.2354, 0.1009, 0.9637]], "relaxed_in": "r²SCAN+rVV10", "starting_structure": "a measured one from the Crystallography Open Database"}, "values": {"electron_mass_mₑ": 0.55, "electron_masses_by_direction_mₑ": {"along c": 0.54, "along a": 0.55, "along b": 0.57}, "electron_mass_within_layers_mₑ": 0.54, "electron_density_of_states_mass_mₑ": 0.55, "effective_density_of_conduction_states_at_300_K_per_cm3": 1e+19, "conduction_bottom_at": "Γ", "distance_to_the_next_conduction_band_eV": 0.67, "hole_mass_mₑ": 9.6, "hole_masses_by_direction_mₑ": {"along a": 6.4, "along c": 7.4, "along b": 48}, "hole_mass_within_layers_mₑ": 6.9, "hole_density_of_states_mass_mₑ": 8.3, "effective_density_of_valence_states_at_300_K_per_cm3": 6e+20, "valence_top_at": "Γ", "distance_to_the_next_valence_band_eV": 0.0}, "ground_state": {"method": "r²SCAN+rVV10", "program": "dft", "energy_above_hull_meV_per_atom": 112, "magnetic_order": "none"}, "notes_on_the_results": {"notes": ["The remaining notes are on the crystal's structure and ground state.", "Its volume ends 7% smaller than in the measured structure from which it began. The calculation leaves out thermal and zero-point expansion."]}, "run_times": {"this_property": ["r²SCAN+rVV10 single point with band energies, 6 runs (72 atoms, 18 k-points): from 18 s (bands at 24 k-points) to 2.3 min (bands at 320 k-points) on 16 vCPUs, summing to 6.4 min.", "BoltzTraP2, band interpolation and Boltzmann transport (72 atoms, 18 bands, 249 irreducible k-points): 13 s on 4 vCPUs (Intel Xeon).", "Together these used 1.7 vCPU-hours."]}}